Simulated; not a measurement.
{"formula": "CoPS", "space_group": "Pmn2_1", "property": "relaxed structure and formation energy", "method": {"name": "r²SCAN", "program": "dft", "known_error": "On compounds other than oxides and halides in our tests, it missed measured formation enthalpies by 0.06 eV per atom and volumes by 1.6% on average. Its competing phases and elements may have used any of our builds. Put on one zero, their energies agreed within 0.13 meV per atom in nine of ten, but about one magnetic run in fifty ended in another state."}, "notes": ["A learned potential took the relaxation's first steps, and DFT finished it. No distortion of lower symmetry was looked for, except any that an order of spins or orbitals brings, so the crystal may be unstable against one.", "The hull is built from a list of measured and predicted phases of these elements, in the same method. Most of those were relaxed by a learned potential and then loosely by DFT, which in a few left the potential's cell as it was.", "In our tests the cohesive energies of 22 transition metals missed by 0.4 eV per atom on average, and a compound carries its elements' errors in proportion."], "caution": "Some of these results are doubtful; see the notes after them.", "structure": {"cell": {"a": 3.373, "b": 4.44, "c": 5.39}, "sites": [["Co", "2a", 0, 0.2449, 0], ["P", "2a", 0, 0.0481, 0.3783], ["S", "2a", 0, 0.4422, 0.6183]], "relaxed_in": "r²SCAN", "before_relaxation": {"source": "a calculated one from the Alexandria database", "space_group": "Pmn2_1", "cell": {"a": 3.392, "b": 4.44, "c": 5.405}, "sites": [["Co", "2a", 0, 0.2457, 0], ["P", "2a", 0, 0.047, 0.3775], ["S", "2a", 0, 0.4439, 0.6193]]}}, "values": {"formation_energy_eV_per_atom": -0.608, "energy_above_hull_meV_per_atom": 0, "cohesive_energy_eV_per_atom": 4.3, "band_gap_eV": 0.38, "gap_is_direct": false, "least_direct_gap_eV": 1.09, "density_g_per_cm3": 5.02, "volume_Å3_per_atom": 13.45, "magnetic_order": "none", "dimensions_of_bonding": 3, "is_polar": true, "nearest_neighbours_Å": {"P–S": 2.18, "Co–P": 2.22}, "neighbours": {"Co": "3 P (1 at 2.22 and 2 at 2.23 Å) and 3 S (1 at 2.24 and 2 at 2.28 Å) [CoP₃S₃ octahedron, angles 83 to 98°]", "P": "1 S at 2.18 Å and 3 Co (1 at 2.22 and 2 at 2.23 Å)", "S": "1 P at 2.18 Å and 3 Co (1 at 2.24 and 2 at 2.28 Å)"}, "shortest_distances_of_other_pairs_Å": {"Co–Co": 3.37}, "lowest_mixture_of_other_formulas": [{"formula": "CoP3", "space_group": "Im-3", "share_of_atoms": 0.381, "formation_energy_eV_per_atom": -0.511, "structure_is_from": "the Materials Project"}, {"formula": "Co3S4", "space_group": "Fd-3m", "share_of_atoms": 0.333, "formation_energy_eV_per_atom": -0.541, "structure_is_from": "the Materials Project"}, {"formula": "Co2PS3", "space_group": "P2_1", "share_of_atoms": 0.286, "formation_energy_eV_per_atom": -0.5, "structure_is_from": "the Materials Project"}], "energy_above_that_mixture_meV_per_atom": -90}, "measured": ["Measured on CoPS (pyrite-type derivative, tetragonal): band gap 0.4 eV (298 K).", "Measured on CoPS (pyrite-type derivative, tetragonal): density 5.08 g/cm³ (298 K, X-ray density).", "Measured on CoPS (pyrite-type derivative): density 5.08 g/cm³ (298 K, tetragonal, X-ray density)."], "notes_on_the_results": {"notes": ["With a gap as narrow as this crystal's, r²SCAN can put the wrong valley lowest, as it does in Ge.", "Through its 3 S, Co shares corners with 6 Co (Co–S–Co 96 to 120°). That count leaves out P.", "The formation energy is relative to ferromagnetic fcc Co (lower in r²SCAN than its usual form), black P (measured enthalpies usually start from red P or else from white P, which lies higher) and orthorhombic S₈.", "Another structure of this formula, one built by analogy with a form of FePS, in space group P2_1/c, lies 3 meV per atom below the crystal, which counts as a tie, and has nearly the same volume.", "The relaxed crystal is itself among the listed phases, one built by analogy.", "No lower state came from starting with parallel or opposed spins.", "The band gap is indirect, from a point near k = (0, 0.4, 0) to the zone-boundary point k = (0.5, 0, 0.5). The least direct gap lies at a point near k = (0.06, 0.44, 0). Here k is in the reciprocal axes of the conventional cell.", "In r²SCAN, a gap as narrow as this crystal's is often half the real one, or less."]}, "run_times": {"relaxation_and_ground_state": ["The learned potential PET-OMat, first guess at the structure, which DFT may not use (6 atoms): 7 s on 4 vCPUs (Intel Xeon).", "r²SCAN single point, 10 runs: from 4 s (6 atoms, 144 k-points, light settings) to 13 s (12 atoms, 160 k-points, spin-polarised, light settings) on 4 vCPUs (AMD EPYC), summing to 81 s.", "r²SCAN single point (12 atoms, 180 k-points, spin-polarised, light settings): 10 s on 16 vCPUs (Intel Xeon).", "r²SCAN relaxation (6 atoms, 240 k-points, 7 steps): 14 s on 4 vCPUs (AMD EPYC).", "r²SCAN single point with band energies, 3 runs (6 atoms, 280 k-points): from 6 s (bands at 34 k-points) to 13 s (bands at 272 k-points) on 4 vCPUs (AMD EPYC), summing to 25 s.", "Together these used 11 vCPU-minutes."]}}